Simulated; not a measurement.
{"material": "amorphous SiO₂/largely crystalline HfO₂ with an oxide layer of 75% Nd and 25% In", "family": "dipole layers between amorphous silica and largely crystalline hafnia", "design": {"dopant": "In", "codopant": "Nd", "share": 75}, "added_cations_1e14_per_cm2": {"In": 1.81, "Nd": 5.44}, "method": "Learned potentials made this structure. NEP89 quenched the two films, and PET-MAD relaxed them, and then, with every mass set to 25 u, melted the middle of the stack at 5000 K, held it at 3200 K for 4.5 ps, cooled it to 1400 K in 9 ps and then to 100 K, and relaxed it. r²SCAN in our DFT code at 500 eV (PAW, Γ point, dipole correction) then relaxed it for up to 12 steps, towards 0.12 eV/Å. Atoms tagged 0 stayed where the potentials put them, and those tagged 2 moved as one body. The undoped stacks' and crystalline oxides' values were calculated beforehand in our DFT code, with the same PAW files. A threshold shift is the vacuum step of a blank, which is the same stack with a layer of HfO₂, less this stack's. The learned potential is poor for open 4f shells, so it melted La in place of Nd, and only the DFT relaxation tells the two apart. There Nd is trivalent, with its 4f electrons held in the core, so their levels are left out of the gap.", "check_against_measurements": "This method missed its check: for six elements, differences between mean shifts were 0.32 V off, where 0.25 was allowed and predicting no change gives 0.44. That supports a large change's direction, and not its size. The other quantities are unchecked. No measured shift was compared for In. No measured shift was compared for Nd.", "limits": "There is no silicon channel, gate metal or fixed charge, and the layer was put at the interface by hand. The potentials have no explicit long-range electrostatics. PET-MAD's energies favour large dipoles more than r²SCAN's do, so it probably exaggerates differences between layers. The slab's free faces can set its gap. The melt's height is fixed by an assumed volume for each oxide, which the added thickness mostly repeats.", "note": "This is one small glass. Its step scatters from glass to glass by 0.6 to 1.2 V, depending on the layer, so only the mean of many is a prediction. A state's shares are as our DFT code divides it among the atoms, and another division would give other shares.", "caution": "Some of these results are doubtful; see the notes after them.", "zero_of_the_shifts": "The blank only adds HfO₂ to HfO₂, which should shift nothing, yet its vacuum step lies 0.26 ± 0.05 V from that of the stack with no layer, for an unknown cause. So the zero of these shifts is unsure by about that much, and those from the blank were mostly more negative than the measured ones.", "threshold_shift_of_all_cells_V": {"mean": -0.506, "standard_error": 0.07, "cells": 128, "mean_from_the_stack_with_no_layer": -0.242}, "r2SCAN": {"vacuum_step_hafnia_less_silica_eV": -1.526, "slab_gap_eV": 4.216, "highest_filled_state_shares": {"Si": 0.01, "O": 0.95, "Hf": 0.03, "In": 0.0, "Nd": 0.01}, "lowest_empty_state_shares": {"Si": 0.0, "O": 0.45, "Hf": 0.54, "In": 0.01, "Nd": 0.0}, "threshold_shift_V": -0.014, "largest_force_left_eV_per_angstrom": 0.709, "dopants": {"In": {"effective_coordination_number": 5.91, "oxygen_bond_angstrom": 2.177, "share_of_its_oxygens_on_Si": 0.27, "share_of_its_oxygens_on_Hf": 0.73}, "Nd": {"effective_coordination_number": 5.91, "oxygen_bond_angstrom": 2.415, "share_of_its_oxygens_on_Si": 0.48, "share_of_its_oxygens_on_Hf": 0.58}}, "Si_O_Si_bridges": 43, "oxygens_on_one_Si": 11, "O_O_bonds": 0}, "structure_from_the_learned_potentials": {"cell_angstrom": [10.5, 10.5, 30.0], "elements": "Si O Si O O O O Si Si Si O Si Si O O O O O Si O O O Si Si O O Si O O Si Si O Si O O O O O Si O O Si O O O O O Si Si O O O O Si Si O O O O O O Si Si O O O O Si O Si O O O Hf Hf O Hf Hf O Hf Hf O O O O O O O O O Hf Hf Hf O O O O O O O Hf Hf Hf Hf O O O O Hf O O O Hf O O Hf O O O O O Hf O O O O O Hf O O O O Hf O Hf Hf Hf Hf O O O O O Hf O O In O Nd In Nd O Nd O O O Nd O O O Nd Nd O O", "tags": "11111001000011011001110101010110000100111000010100101100000111001011101122211121121121111122211112121112121211111212221211212212111211111211122111111111111111111111", "positions_angstrom": [[6.767, 7.01, 10.214], [2.759, 5.623, 14.996], [4.222, 5.963, 14.398], [7.368, 10.216, 12.822], [7.163, 0.335, 10.211], [4.228, 0.771, 6.421], [3.615, 0.023, 8.776], [9.749, 6.516, 10.378], [8.544, 1.323, 6.537], [1.654, 8.799, 7.042], [7.317, 7.693, 6.519], [6.32, 3.353, 6.574], [9.513, 2.537, 13.418], [7.03, 3.28, 10.495], [10.498, 6.438, 8.963], [8.461, 7.455, 10.496], [9.281, 4.977, 10.716], [3.289, 8.769, 6.872], [4.272, 9.977, 7.391], [4.944, 10.401, 11.989], [0.698, 9.645, 12.322], [8.628, 1.768, 14.527], [1.027, 1.058, 6.253], [5.701, 3.232, 9.507], [3.034, 5.487, 8.438], [4.367, 2.655, 10.247], [7.544, 6.204, 7.161], [0.308, 7.033, 11.544], [8.376, 9.32, 8.402], [6.348, 4.901, 15.057], [7.874, 4.396, 11.308], [3.107, 3.1, 7.548], [0.102, 6.146, 7.383], [7.594, 2.522, 5.989], [7.888, 10.376, 6.122], [10.299, 1.627, 12.324], [9.104, 5.886, 6.854], [1.35, 9.315, 8.583], [3.026, 3.514, 10.802], [9.75, 0.035, 10.318], [5.366, 6.194, 15.626], [2.081, 4.222, 8.083], [1.308, 1.248, 7.858], [0.946, 4.78, 7.075], [2.177, 1.953, 5.474], [2.618, 3.003, 12.261], [8.712, 1.345, 8.182], [6.424, 10.072, 11.46], [7.343, 9.203, 7.122], [6.665, 4.953, 6.581], [6.852, 3.864, 16.145], [1.139, 9.95, 5.994], [6.449, 8.434, 11.168], [4.193, 5.706, 9.579], [8.544, 0.18, 9.306], [5.803, 9.532, 7.513], [6.145, 2.661, 8.052], [0.892, 7.412, 6.733], [7.179, 6.339, 8.74], [8.508, 3.638, 12.657], [1.824, 3.593, 9.624], [0.355, 0.44, 11.393], [2.012, 0.276, 8.97], [4.918, 3.121, 5.736], [3.536, 5.083, 10.94], [10.025, 1.533, 5.893], [1.693, 0.714, 10.504], [0.292, 8.136, 12.78], [5.346, 4.712, 9.082], [3.613, 2.255, 6.247], [5.052, 7.037, 9.866], [6.899, 5.75, 11.442], [2.052, 9.609, 22.677], [9.058, 7.937, 23.807], [0.319, 5.501, 22.198], [0.434, 6.211, 20.248], [9.066, 2.584, 21.556], [9.189, 8.474, 16.922], [9.068, 4.511, 22.704], [5.476, 2.384, 17.167], [5.518, 7.872, 20.074], [7.309, 6.692, 23.935], [3.717, 6.332, 20.312], [7.303, 1.063, 21.355], [5.556, 1.545, 23.381], [7.278, 8.994, 20.416], [0.361, 8.974, 20.398], [7.297, 1.339, 17.482], [1.246, 4.088, 17.866], [5.541, 1.637, 19.497], [3.799, 0.21, 23.214], [7.3, 0.209, 23.225], [5.556, 7.946, 23.8], [2.108, 1.579, 19.761], [3.801, 3.634, 20.999], [5.778, 9.23, 14.837], [5.624, 9.594, 18.615], [3.811, 9.132, 24.517], [2.128, 9.685, 18.742], [9.059, 1.541, 23.397], [0.41, 0.397, 19.434], [7.062, 0.406, 14.728], [3.831, 0.32, 19.453], [3.819, 5.504, 22.197], [3.818, 8.937, 20.419], [2.058, 1.545, 23.379], [7.218, 6.278, 20.18], [2.047, 7.038, 22.0], [7.137, 5.651, 18.224], [3.915, 1.098, 21.42], [7.435, 7.29, 16.792], [3.938, 3.501, 16.556], [2.053, 2.594, 21.583], [5.569, 4.518, 22.694], [9.049, 9.71, 18.625], [0.298, 0.207, 23.224], [5.549, 7.038, 21.994], [3.808, 6.69, 23.938], [0.586, 1.046, 17.477], [0.304, 9.127, 24.525], [7.625, 5.584, 14.334], [7.3, 0.392, 19.323], [7.298, 9.13, 24.525], [5.327, 6.894, 18.326], [2.068, 4.515, 22.695], [0.309, 6.686, 23.944], [7.328, 3.594, 21.142], [7.324, 5.502, 22.196], [0.314, 3.586, 21.139], [9.16, 7.14, 18.558], [3.396, 8.732, 16.129], [5.558, 9.61, 22.665], [2.144, 10.438, 16.706], [3.814, 0.936, 17.506], [0.128, 5.581, 18.284], [9.055, 8.087, 20.25], [5.572, 2.599, 21.54], [2.055, 7.941, 23.805], [8.242, 9.773, 15.824], [1.956, 6.821, 18.185], [0.261, 1.066, 21.42], [9.062, 7.034, 21.999], [9.052, 9.605, 22.679], [2.101, 7.807, 20.005], [5.065, 4.539, 14.006], [5.557, 1.567, 15.279], [5.492, 8.339, 16.747], [1.429, 7.702, 13.839], [6.982, 7.709, 13.415], [1.825, 7.332, 16.01], [9.288, 2.464, 17.045], [4.422, 7.187, 13.403], [9.998, 5.608, 14.199], [5.821, 4.16, 18.439], [2.445, 0.64, 14.855], [10.366, 6.423, 16.312], [3.575, 9.457, 13.571], [9.123, 1.66, 19.539], [9.363, 7.848, 13.506], [0.608, 9.02, 16.439], [3.5, 4.791, 18.436], [2.918, 2.915, 14.512], [8.866, 4.539, 18.093], [0.114, 3.375, 14.305]]}, "structure_after_r2SCAN": {"cell_angstrom": [10.5, 10.5, 30.0], "elements": "Si O Si O O O O Si Si Si O Si Si O O O O O Si O O O Si Si O O Si O O Si Si O Si O O O O O Si O O Si O O O O O Si Si O O O O Si Si O O O O O O Si Si O O O O Si O Si O O O Hf Hf O Hf Hf O Hf Hf O O O O O O O O O Hf Hf Hf O O O O O O O Hf Hf Hf Hf O O O O Hf O O O Hf O O Hf O O O O O Hf O O O O O Hf O O O O Hf O Hf Hf Hf Hf O O O O O Hf O O In O Nd In Nd O Nd O O O Nd O O O Nd Nd O O", "tags": "11111001000011011001110101010110000100111000010100101100000111001011101122211121121121111122211112121112121211111212221211212212111211111211122111111111111111111111", "positions_angstrom": [[6.723, 6.987, 10.204], [3.008, 5.28, 14.412], [4.442, 5.677, 13.794], [7.526, 10.09, 12.703], [7.177, 0.355, 10.177], [4.228, 0.771, 6.421], [3.615, 0.023, 8.776], [9.725, 6.474, 10.36], [8.544, 1.323, 6.537], [1.654, 8.799, 7.042], [7.317, 7.693, 6.519], [6.32, 3.353, 6.574], [9.464, 2.34, 13.331], [6.997, 3.23, 10.449], [10.498, 6.438, 8.963], [8.453, 7.414, 10.582], [9.285, 4.941, 10.797], [3.289, 8.769, 6.872], [4.272, 9.977, 7.391], [5.047, 10.543, 11.934], [0.679, 9.54, 12.225], [8.663, 1.434, 14.373], [1.027, 1.058, 6.253], [5.656, 3.216, 9.493], [3.034, 5.487, 8.438], [4.306, 2.672, 10.237], [7.544, 6.204, 7.161], [0.336, 6.896, 11.505], [8.376, 9.32, 8.402], [6.603, 4.768, 14.587], [7.826, 4.326, 11.28], [3.107, 3.1, 7.548], [0.102, 6.146, 7.383], [7.594, 2.522, 5.989], [7.888, 10.376, 6.122], [10.364, 1.55, 12.264], [9.104, 5.886, 6.854], [1.35, 9.315, 8.583], [2.958, 3.539, 10.761], [9.78, -0.021, 10.265], [5.556, 6.028, 15.033], [2.081, 4.222, 8.083], [1.308, 1.248, 7.858], [0.946, 4.78, 7.075], [2.177, 1.953, 5.474], [2.458, 3.06, 12.184], [8.712, 1.345, 8.182], [6.479, 10.061, 11.417], [7.343, 9.203, 7.122], [6.665, 4.953, 6.581], [6.988, 3.822, 15.818], [1.139, 9.95, 5.994], [6.421, 8.427, 11.111], [4.183, 5.708, 9.57], [8.544, 0.18, 9.306], [5.803, 9.532, 7.513], [6.145, 2.661, 8.052], [0.892, 7.412, 6.733], [7.179, 6.339, 8.74], [8.485, 3.395, 12.519], [1.763, 3.611, 9.595], [0.382, 0.358, 11.344], [2.012, 0.276, 8.97], [4.918, 3.121, 5.736], [3.502, 5.096, 10.923], [10.025, 1.533, 5.893], [1.725, 0.702, 10.502], [0.461, 8.028, 12.719], [5.331, 4.709, 9.084], [3.613, 2.255, 6.247], [5.024, 7.051, 9.809], [6.86, 5.684, 11.358], [2.224, 9.201, 22.104], [9.23, 7.53, 23.234], [0.491, 5.093, 21.626], [0.624, 5.79, 19.685], [9.232, 2.174, 20.986], [9.403, 7.997, 16.304], [9.24, 4.104, 22.132], [5.598, 2.111, 16.854], [5.701, 7.463, 19.522], [7.481, 6.285, 23.362], [3.888, 5.934, 19.774], [7.477, 0.654, 20.77], [5.729, 1.137, 22.809], [7.447, 8.62, 19.85], [0.529, 8.551, 19.848], [7.418, 0.951, 16.813], [1.31, 3.598, 17.459], [5.733, 1.249, 18.92], [3.972, -0.198, 22.641], [7.473, -0.199, 22.653], [5.728, 7.538, 23.228], [2.276, 1.156, 19.232], [3.947, 3.232, 20.401], [5.802, 9.023, 14.474], [5.79, 9.206, 18.076], [3.983, 8.724, 23.944], [2.307, 9.282, 18.219], [9.231, 1.134, 22.825], [0.566, -0.037, 18.868], [7.09, 0.169, 14.654], [4.0, -0.094, 18.917], [3.991, 5.096, 21.625], [3.998, 8.523, 19.88], [2.23, 1.138, 22.807], [7.431, 5.916, 19.628], [2.22, 6.631, 21.428], [7.261, 5.184, 17.674], [4.11, 0.697, 20.857], [7.59, 6.814, 16.31], [4.076, 3.226, 16.198], [2.211, 2.178, 21.023], [5.741, 4.11, 22.122], [9.225, 9.32, 18.066], [0.47, -0.2, 22.652], [5.721, 6.63, 21.422], [3.981, 6.283, 23.365], [0.761, 0.653, 16.946], [0.476, 8.72, 23.953], [7.896, 5.431, 13.878], [7.511, -0.025, 18.723], [7.47, 8.722, 23.953], [5.47, 6.461, 17.81], [2.24, 4.108, 22.123], [0.481, 6.279, 23.371], [7.503, 3.194, 20.577], [7.496, 5.094, 21.624], [0.482, 3.169, 20.589], [9.411, 6.78, 17.976], [3.559, 8.376, 15.68], [5.73, 9.202, 22.092], [2.323, 10.072, 16.171], [3.979, 0.599, 17.012], [0.277, 5.185, 17.727], [9.203, 7.674, 19.673], [5.751, 2.198, 20.954], [2.227, 7.533, 23.233], [8.201, 9.233, 15.394], [2.179, 6.355, 17.654], [0.406, 0.651, 20.846], [9.234, 6.626, 21.426], [9.224, 9.197, 22.107], [2.274, 7.412, 19.45], [5.374, 4.26, 13.521], [5.611, 1.49, 14.855], [5.624, 7.915, 16.275], [1.805, 7.582, 13.468], [7.276, 7.653, 13.238], [2.066, 6.916, 15.535], [9.616, 2.196, 16.596], [4.665, 6.934, 12.864], [10.252, 5.269, 13.599], [5.891, 3.767, 18.102], [2.698, 0.321, 14.377], [10.598, 5.998, 15.75], [3.773, 9.065, 13.189], [9.283, 1.277, 18.949], [9.67, 7.645, 13.626], [0.799, 8.628, 15.964], [3.526, 4.352, 18.061], [3.582, 2.464, 14.11], [9.022, 4.151, 17.678], [-0.088, 3.17, 14.368]]}, "notes_on_the_results": {"known_limit": "Where our DFT code holds a lanthanide's 4f shell in the core, it uses pslibrary's PAW files with an added f projector. That projector was set by agreement with VASP, so a repeat in VASP isn't wholly independent. "}, "run_times": ["melt and quench of 2 cells with the learned potential PET-MAD, 64 runs (164 atoms): 2,383 to 6,488 s each on 4 vCPUs (AMD EPYC, Intel Xeon).", "r²SCAN relaxation in our DFT code, 128 runs (164 atoms): 178 to 1,226 s each on 16 vCPUs (AMD EPYC, Intel Xeon).", "HSE06 single point in our DFT code, 4 runs (164 atoms): 500 to 1,017 s each on 16 vCPUs (AMD EPYC, Intel Xeon)."]}